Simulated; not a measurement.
{"step": "C2* → 2 C*", "face": "Ni₂Al₃(10-11)", "about": "Part of a network of reactions for the thermal atomic layer deposition of Ni2Al3 on itself. The slab was cut from the crystal at rev-vdW-DF2's lattice (a = 4.023, c = 4.895 Å), and is 8.5 Å thick, with its lowest 56% of atoms held and Al outermost. In rev-vdW-DF2 it had the lowest surface energy of 27 endings of 9 low-index faces that aren't polar, each in its smallest cell, at chemical potentials midway between those of the film's equilibria with its two neighbouring solids. In rev-vdW-DF2's tests of this slab with Cl, CO and an adatom, a finer k-mesh than the energies' moved an energy of adsorption by up to 0.01 eV (0.9%), a wider cell (where the site was the same) by 0.01 eV (0.9%), and more held layers by 0.04 eV (2.9%), where the percentages are of those energies' mean size.", "method": "Plane-wave PAW DFT in our DFT code. rev-vdW-DF2 made the structures and vibrations, from starts that learned potentials proposed, and r²SCAN+rVV10, optB88-vdW and RPBE are single points on those structures. optB88-vdW is close kin to rev-vdW-DF2, so their agreement shows little, and RPBE has no dispersion, so it binds large fragments too weakly. A star marks what is adsorbed. Each fragment is alone in its cell on a clean face, where a film that grows is crowded and rough. Energies are electronic, with no zero-point energy unless they say so. The slab is Al60Ni30, with its lowest 50 atoms held, in a cell of 1.21 nm² by 22.5 Å, with a dipole correction. Its k-mesh is 2×2 shifted for structures and 3×3 for energies, which are extrapolated from a Gaussian smearing of 0.2 eV. Each energy had a search for lower electronic states. rev-vdW-DF2's also tested for a magnet, and the other methods have spin only where it found one. Wavenumbers are with the slab held still, so by the reduced mass the stretch of a bond to one of its atoms is too low, by up to about half where that atom is much the lighter. Reactants and products are each at their lowest found, and apart, from runs that aren't among those timed here. Atoms count as bonded within 1.22 times the sum of their covalent radii plus 0.1 Å, and hollows of different stacking aren't told apart.", "search": "The learned potential PET-MAD began 18 scans and 40 guesses with the bonds half made, and refined the lowest, which it also tried at 24 other places. Another learned potential climbed from 32 copies of the lowest tops. DFT tried 3 of the lowest paths, and a lower one may exist. Moves between sites and conformers are taken to be faster than the step. One calculator jumped between all these structures, which is the likely cause of any warning on its trajectory's energy.", "known_errors": ["Against 15 barriers of small molecules on Ru, Rh, Ir and NiAl, derived from measurements (three are those of functionals that match molecular beams, one of them RPBE), the mean absolute error was 0.41 eV (46% of the mean size) in rev-vdW-DF2, 0.50 (55%) in r²SCAN+rVV10, 0.35 (39%) in optB88-vdW and 0.16 (18%) in RPBE. On average rev-vdW-DF2 put the 7 from the gas 0.56 eV (77%) too low, the 5 splittings on the surface 0.29 eV (31%) too low and the 3 recombinations 0.28 eV (22%) too high. In rev-vdW-DF2, 29 differences between them of over 0.2 eV (0.87 on average) were 58% off, and 86% had the right sign. So rev-vdW-DF2 missed our pass mark (0.2 eV and 25%, with differences under 50% off and 85% right in sign). RPBE met it. Trends between faces are barely tested. No measured case had a halogen, a precursor or a large ligand, or was on Mo or a silicide.", "No measured case had B, Si, P, a bare cluster or a C–C scission, and the error in an energy of formation grows with each atom.", "A random 162 steps were searched again on PET-MAD alone, about three times as hard and from another seed. In rev-vdW-DF2 its top was over 0.1 eV lower (about 14% of a typical barrier) in 24, and that much higher in 11. Only 10 of the lower ones were converged saddles that lead to the products, and those were at most 0.5 eV lower.", "As a test of the program alone, VASP made r²SCAN+rVV10 single points on the same structures for 1099 steps of smaller fragments without spin. Its barriers differed from our DFT code's by a mean 0.004 eV (0.6% of their mean size), and by at most 0.03."], "outcome": "The top is a saddle that was converged on DFT's forces, with a negative curvature along its mode. DFT relaxations from its two sides gave the structures before and after it. Those could stop at 0.05 eV/Å, so either may be a shelf and no true minimum.", "top_above_the_reactants_eV": {"rev-vdW-DF2": 1.94, "r²SCAN+rVV10": 1.98, "optB88-vdW": 2.0, "RPBE": 2.17, "range": "0.23 eV, 11% of their mean size (0.06 eV without RPBE)"}, "reaction_energy_eV": {"rev-vdW-DF2": -1.31, "r²SCAN+rVV10": -1.71, "optB88-vdW": -1.32, "RPBE": -1.27, "range": "0.44 eV, 31% of their mean size (0.40 eV without RPBE)", "signs": "agree"}, "rates": {"about": "By transition-state theory, at kT/h over the highest in free energy of the top and the two sides, with no tunnelling, diffusion or count of equivalent paths. Where two fragments meet, a constant is per site, and is to be multiplied by both coverages. The adsorbate's atoms vibrate harmonically on a rigid slab, with imaginary modes and those under 50 cm⁻¹ raised to that, which understates the entropy of what is loosely bound.", "°C": [200, 300, 400], "forward": {"rev-vdW-DF2_zero_point_change_to_the_top_eV": -0.04, "rev-vdW-DF2_prefactor_over_the_top_at_300_°C_per_s": "3.3e+12", "log10_rate_constant_per_s": {"rev-vdW-DF2": [-7.8, -4.2, -1.7], "r²SCAN+rVV10": [-8.2, -4.6, -2.0], "optB88-vdW": [-8.4, -4.7, -2.1], "RPBE": [-10.2, -6.2, -3.4], "range": [2.4, 2.0, 1.7], "range_without_RPBE": [0.6, 0.5, 0.4]}}, "backward": {"rev-vdW-DF2_zero_point_change_to_the_top_eV": -0.04, "rev-vdW-DF2_prefactor_over_the_top_at_300_°C_per_s": "9.2e+12", "log10_rate_constant_per_s": {"rev-vdW-DF2": [-21.3, -15.3, -11.0], "r²SCAN+rVV10": [-26.0, -19.2, -14.4], "optB88-vdW": [-22.0, -15.9, -11.5], "RPBE": [-23.4, -17.0, -12.5], "range": [4.7, 3.9, 3.4], "range_without_RPBE": [4.7, 3.9, 3.4]}}}, "in_rev-vdW-DF2": {"apart": {"C2*": "C to 2 Al (×2)", "C*": "C to 4 Al"}, "along_the_path": {"before": {"eV_against_the_top_on_the_structures_mesh": -0.44, "parting_C1–C2_Å": 1.55, "bonded": "C to 4 Al; C to 4 Al and 1 Ni"}, "top": {"eV_against_the_top_on_the_structures_mesh": 0.0, "parting_C1–C2_Å": 2.25, "bonded": "C to 4 Al; C to 4 Al and 1 Ni"}, "after": {"eV_against_the_top_on_the_structures_mesh": -0.81, "parting_C1–C2_Å": 4.01, "bonded": "C to 4 Al; C to 4 Al and 1 Ni"}}, "at_the_top": {"bonds_to_the_slab_Å": {"C1–Al(s)": [1.99, 2.0, 2.03, 2.07], "C2–Ni(s)": [1.91], "C2–Al(s)": [1.97, 2.05, 2.05, 2.07]}, "bader_charge_e": -4.53, "bader_charges_e": {"C1": -2.39, "C2": -2.14}, "work_function_eV": {"clean": 3.87, "with_it": 3.93}, "d_band_centre_of_the_bonded_atoms_when_clean_eV": -2.25, "largest_move_of_a_slab_atom_Å": 0.31, "wavenumbers_cm-1": "205 371 521 561 603 633", "structure_Å": "C1 0.00 0.00 0.62; C2 -0.32 1.05 -1.34; Al(s) 1.66 -1.06 -0.02; Al(s) -1.74 0.93 0.13; Al(s) 1.08 1.59 0.09; Al(s) -0.92 -1.64 -0.08; Al(s) 1.09 1.51 -2.77; Al(s) -1.74 0.94 -2.70; Ni(s) -0.65 2.92 -1.09"}}, "doubts": ["Some of these results are doubtful; see the notes after them."], "notes_on_the_results": {"doubts": ["On a rigid slab the saddle has no imaginary mode, so its lowest one is left out of the rates."]}, "run_times": ["a search for a fragment's poses with the learned potential PET-MAD (92 atoms): 115 s on 16 vCPUs (Intel Xeon).", "a search for a step's saddles with the learned potential PET-MAD (92 atoms): 709 s on 16 vCPUs (AMD EPYC).", "rev-vdW-DF2 search for a saddle and its ends in our DFT code, with the learned potential PET-MAD choosing the steps (92 atoms): 1,075 s on 16 vCPUs (Intel Xeon).", "rev-vdW-DF2 relaxation of a slab in our DFT code (90 atoms): 31 s on 16 vCPUs (AMD EPYC).", "rev-vdW-DF2 single point on a slab in our DFT code, with a search for lower electronic states, 3 runs (90 to 92 atoms): 27 to 427 s each on 16 vCPUs (AMD EPYC, Intel Xeon).", "r²SCAN+rVV10 single point on a slab in our DFT code, with a search for lower electronic states, 2 runs (90 to 92 atoms): 115 to 169 s each on 16 vCPUs (AMD EPYC).", "optB88-vdW single point on a slab in our DFT code, with a search for lower electronic states, 2 runs (90 to 92 atoms): 38 to 62 s each on 16 vCPUs (AMD EPYC).", "RPBE single point on a slab in our DFT code, with a search for lower electronic states, 2 runs (90 to 92 atoms): 31 to 39 s each on 16 vCPUs (AMD EPYC).", "searches for saddles and their ends with a learned potential, and not DFT (92 atoms): 29 s on one shared H100.", "rev-vdW-DF2 force constants of an adsorbate by finite differences in our DFT code (92 atoms): 258 s on 16 vCPUs (Intel Xeon)."]}